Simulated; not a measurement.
{"material": "amorphous As₂₆Ge₂₆Ga₁₇Se₃₁", "nominal_atomic_percent": {"As": 26.0, "Ga": 17.0, "Ge": 26.0, "Se": 31.0}, "how_its_cells_were_made": "A learned potential (a NEP) cooled 6 melts of about 100 atoms (starting temperature 1200 K) at 0.7 K/ps, under 0.3 GPa, and another, PET-MAD, annealed them. VASP, in r²SCAN+rVV10 without spin, then relaxed each glass's atoms and volume at 0 K. The melts were cooled under a load, which was chosen to bring six trial glasses near their measured densities. So fast a quench leaves more disorder than a real glass has, and the composition may really crystallise or unmix.", "cell": "Number 6 of 6. One cell's values scatter about the glass's.", "atoms_in_the_cell": {"As": 27, "Ga": 17, "Ge": 27, "Se": 32}, "structure": {"method": "A learned potential's quench, last relaxed in r²SCAN+rVV10 by our DFT code.", "cubic_cell_side_angstrom": 13.699, "positions_angstrom": {"As": [[3.22, 9.05, 1.34], [2.16, 9.46, 11.1], [13.21, 11.79, 9.91], [5.72, 8.92, 11.91], [11.0, 0.67, 3.64], [5.34, 5.79, 0.28], [12.98, 3.37, 3.31], [11.85, 11.4, 3.93], [11.47, 2.79, 7.23], [3.02, 13.56, 11.16], [6.65, 12.64, 13.11], [11.99, 7.1, 4.67], [8.7, 3.19, 13.14], [8.8, 0.42, 9.99], [8.9, 5.8, 2.1], [0.26, 11.39, 0.32], [10.53, 3.04, 3.12], [2.15, 6.36, 5.18], [13.62, 6.29, 8.59], [1.67, 7.56, 0.13], [2.97, 7.81, 6.99], [5.85, 11.36, 9.13], [11.05, 5.65, 0.83], [10.96, 3.18, 0.64], [4.2, 8.74, 9.89], [10.34, 12.84, 12.33], [6.88, 0.83, 11.54]], "Ga": [[6.52, 13.42, 5.34], [7.93, 1.81, 1.29], [10.67, 6.18, 10.66], [8.85, 7.46, 6.5], [3.1, 9.92, 5.87], [9.59, 2.7, 10.66], [7.52, 1.76, 8.36], [5.37, 7.92, 1.54], [8.84, 8.27, 2.45], [6.76, 9.82, 5.81], [4.89, 4.5, 2.33], [9.8, 4.52, 7.33], [0.44, 12.4, 6.68], [4.27, 1.34, 3.06], [10.2, 8.71, 12.77], [6.16, 5.99, 5.83], [4.47, 3.2, 10.4]], "Ge": [[3.62, 6.47, 10.47], [12.7, 5.75, 2.7], [1.04, 8.53, 8.42], [4.17, 12.46, 13.08], [7.04, 10.92, 11.33], [2.12, 5.32, 8.93], [7.81, 5.48, 13.61], [2.82, 4.53, 6.65], [13.18, 3.67, 5.73], [12.28, 9.35, 9.54], [0.27, 2.12, 0.38], [10.32, 1.03, 5.98], [0.46, 12.39, 4.07], [13.64, 6.01, 6.15], [12.99, 9.35, 4.61], [9.08, 13.6, 2.31], [9.49, 10.68, 11.5], [11.77, 11.11, 1.53], [2.32, 3.45, 12.85], [1.97, 11.61, 9.94], [3.79, 10.04, 12.91], [12.78, 12.59, 12.22], [9.58, 11.82, 0.72], [12.81, 0.07, 8.34], [3.13, 5.86, 12.78], [0.97, 13.42, 1.65], [5.21, 13.54, 10.06]], "Se": [[9.95, 10.07, 9.26], [7.32, 11.83, 7.2], [8.99, 9.24, 4.84], [13.15, 9.92, 6.92], [2.75, 11.86, 7.54], [5.58, 5.26, 10.04], [4.96, 10.26, 4.4], [6.6, 7.89, 7.37], [7.17, 9.44, 1.26], [8.6, 6.95, 11.81], [5.21, 6.55, 3.66], [11.1, 8.71, 1.39], [1.53, 2.53, 6.31], [10.69, 12.85, 7.32], [5.09, 3.94, 6.28], [1.5, 10.07, 3.91], [10.52, 6.73, 8.11], [5.03, 1.66, 8.5], [6.4, 2.67, 2.9], [3.49, 12.99, 1.69], [7.37, 12.35, 3.41], [4.57, 2.47, 12.7], [7.95, 1.68, 5.95], [4.25, 0.37, 5.23], [1.19, 5.89, 1.81], [13.48, 1.13, 11.92], [11.58, 4.01, 10.89], [2.01, 3.23, 10.22], [8.19, 4.01, 9.07], [8.52, 5.32, 5.38], [12.19, 7.8, 11.67], [2.87, 3.21, 2.55]]}}, "density": {"method": "The volume that VASP's r²SCAN+rVV10 gave after the learned potential's quench.", "known_error": "It was about 4% under the measured density in 32 chalcogenide glasses and films.", "g_per_cm3": 4.97}, "thermal_conductivity": {"method": "Calculated by the harmonic theory of Allen and Feldman, in r²SCAN+rVV10 without spin, by our plane-wave PAW DFT code. That relaxed the cell's atoms again at its volume, to 0.003 eV/Å, and found its force constants by perturbation theory, at 420 eV and Γ. They were interpolated to 4×4×4 wavevectors, with the long-ranged forces of the Born charges. A mode's diffusivity sums its couplings to the others by the heat flux, and we gave that sum's delta function a Gaussian's standard deviation of 0.5 meV, which is four spacings of the lower half of the modes. The modes have Bose–Einstein statistics, and the structure is frozen at every temperature. Anharmonicity, the long free paths of sound waves, any electrons' heat and a film's interfaces are left out.", "known_error": "It usually reads low, and it failed its check on changes. For about 35 chalcogenide glasses and films at room temperature, it gave a median of about 0.75 of the measured value, and 0.6 to 1.15 for eight in ten. Most bulk selenides read about 0.7, as did Ge₂Sb₂Te₅, the best-measured film, while one laboratory's films and two Te-rich glasses mostly read high. It followed the changes among bulk Ge–Ga–Se glasses, but among like tellurides it did worse than assuming none. Other temperatures are unchecked, and many such glasses soften or crystallise below 600 K.", "at_300_k_w_per_m_k": 0.232, "along_x_y_and_z_at_300_k_w_per_m_k": [0.224, 0.227, 0.244], "by_temperature_w_per_m_k": {"100 K": 0.201, "150 K": 0.218, "200 K": 0.226, "250 K": 0.23, "300 K": 0.232, "400 K": 0.234, "500 K": 0.235, "600 K": 0.236}}, "dielectric_response": {"method": "Perturbation theory in r²SCAN+rVV10 by our DFT code, on one shifted k-point, with the ions' part from the harmonic modes at Γ. One soft mode can dominate that part in a cell.", "known_error": "These weren't checked against measurements, and defect levels in a quenched cell's gap can inflate them. In 99 chalcogenide cells the electronic constant was a median 6% above that of a method in VASP, and the static one 9%. In this cell, the program warned that the k-points may be too few for this response.", "electronic_dielectric_constant": 12.9, "static_dielectric_constant": 17.4, "mean_born_charges_e": {"As": -0.65, "Ga": 2.56, "Ge": 1.43, "Se": -2.03}}, "run_times": ["r²SCAN+rVV10 relaxation, perturbation theory with a field and Allen–Feldman sums in our DFT code (103 atoms): 3,083 s on 16 vCPUs (AMD EPYC)."]}